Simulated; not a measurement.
{"formula": "Cs3NdMo3O12", "space_group": "Pnma", "property": "orbital make-up of the electronic states", "method": {"name": "r²SCAN, with Löwdin's projections of the states", "program": "our DFT code", "known_error": "In our tests on 61 crystals, our DFT code and VASP agreed within 0.05 eV on a centre and 1 point on a share nine times in ten, but another choice of orbitals often changes a share by 10 to 60% of itself, and typically moves a centre by 0.1 eV, or by 0.3 for an early metal's d and 0.7 for a metal's p."}, "notes": ["Our DFT code projects the states on free atoms' orbitals, made orthogonal by Löwdin's method, and our own script averages over energy, so counts and shares are approximate.", "A shell's centre is the mean energy of the middle 80% of its filled states, over all its element's atoms, and its marks are the means around their 10% and 90% points. Its count includes its share of the bonds, so a formally empty shell has one too.", "What a shell has below the lowest energy that is counted, as in the 2s bands of N, O and F, is left out, so its count can be short.", "Energies are from the valence-band top, and states are counted down to −12 eV, or −17 for Cs 5p. A shell may have gaps between its marks, so its centre is a mean and needn't be a level. Weight in a distant band can pull a mark far out, and the centre too.", "The shares of the highest filled and the lowest empty state are means over any states that are degenerate with them. Those within 0.3 eV can differ, since a flatter band nearby can outweigh that state.", "The rest of the states lies in shells that aren't named, such as most elements' outer s, or in no orbital, as between the atoms. Most metals' empty p shells aren't projected on, so their neighbours' counts and shares take in part of that weight.", "The empty d shell of Cs isn't projected on, so the other atoms' shares take in part of that weight.", "The d shell of Nd is wide enough to take in part of the neighbours' states, so its weight in the filled states can be too high.", "These states are calculated without spin–orbit coupling, which would split Cs 5p.", "The remaining notes are on the crystal's structure and ground state.", "Nd is calculated as trivalent, with its 4f electrons held in the core, so their moment and levels are left out. Its PAW file is pslibrary's, regenerated with an added f projector that was set by agreement with VASP.", "The gap in r²SCAN is usually too narrow, but the 4f levels that are left out, above all Pr's and Tb's, can really lie inside a wide gap, and make the real one narrower still."], "values": {"filled_shells": {"Cs 5p": {"electrons_per_atom": 6.0, "centre_eV": -5.95, "lower_mark_eV": -6.4, "upper_mark_eV": -5.1}, "Nd 5d": {"electrons_per_atom": 1.1, "centre_eV": -2.77, "lower_mark_eV": -4.1, "upper_mark_eV": -1.1}, "Mo 4d": {"electrons_per_atom": 3.4, "centre_eV": -3.38, "lower_mark_eV": -4.2, "upper_mark_eV": -2.7}, "O 2p": {"electrons_per_atom": 4.8, "centre_eV": -1.7, "lower_mark_eV": -3.8, "upper_mark_eV": -0.3}}, "shares_within_0.3_eV_of_the_valence_band_top_percent": {"O 2p": 97, "the rest": 2}, "shares_within_0.3_eV_of_the_conduction_band_bottom_percent": {"Mo 4d": 53, "O 2p": 32, "Nd 5d": 8, "the rest": 7}, "shares_of_the_highest_filled_state_percent": {"O 2p": 99, "the rest": 1}, "shares_of_the_lowest_empty_state_percent": {"Mo 4d": 51, "O 2p": 29, "Nd 5d": 14, "the rest": 6}}, "structure": {"cell": {"a": 9.298, "b": 6.384, "c": 25.815}, "sites": [["Cs", "4c", 0.0242, 0.25, 0.093], ["Cs", "4c", 0.0976, 0.25, 0.6822], ["Cs", "4c", 0.1923, 0.25, 0.2587], ["Nd", "4c", 0.3165, 0.25, 0.96], ["Mo", "4c", 0.1142, 0.25, 0.8251], ["Mo", "4c", 0.2588, 0.25, 0.5254], ["Mo", "4c", 0.4804, 0.25, 0.1012], ["O", "4c", 0.0692, 0.25, 0.5165], ["O", "4c", 0.1416, 0.25, 0.8939], ["O", "4c", 0.2804, 0.25, 0.7921], ["O", "4c", 0.3006, 0.25, 0.5909], ["O", "4c", 0.3393, 0.25, 0.0554], ["O", "4c", 0.4035, 0.25, 0.1632], ["O", "8d", 0.0218, 0.0225, 0.8052], ["O", "8d", 0.0868, 0.02, 0.4039], ["O", "8d", 0.1692, 0.526, 0.9936]], "relaxed_in": "r²SCAN", "starting_structure": "a measured one from the Crystallography Open Database"}, "ground_state": {"method": "r²SCAN", "program": "our DFT code", "energy_above_hull_meV_per_atom": 3, "magnetic_order_without_4f_moments": "none"}, "notes_on_the_results": {"notes": ["The highest energy at which Cs 5p holds most of the states is −5.62 eV, and the next band begins 1.25 eV above that."]}, "run_times": {"this_property": ["Our DFT code, r²SCAN single point with density of states (76 atoms, 36 k-points, 162-point k-mesh for the density of states): 17 min on 16 vCPUs (Intel Xeon)."]}}